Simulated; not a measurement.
{"series": "Steps on Rh(110)", "what_changes": "the step's direction", "about": "These values are gathered from the members' own records, and the series may have further members that aren't given here. A pair of members is compared in the methods that have both. The methods disagree on it if two put it in opposite orders, each by more than any stated margin, and it's otherwise too close to tell if one is within that margin. Signs are counted likewise. A percentage is null where the mean size is within the margin. Agreement between methods doesn't show that they're right.", "quantities": [{"quantity": "the step's energy with the widest terraces calculated, in meV/Å", "methods_and_checks": ["Single points in VASP on PBEsol's structures, each stretched to the method's own bulk lattice, at 0 K and with no reconstruction. The slabs are about 18 Å thick, with 0.3 eV of smearing. The method missed our check against eight measured ratios of step energies, with a median error of 14% in r²SCAN+rVV10."], "members": [{"member": "the step along [001]", "note": "Of the (3 3 -1) face: A numerical check moves PBEsol's 6 meV by 9 meV, so the values may be off by about as much. In r²SCAN+rVV10, spin lowers the thinner slab by 8 meV for each period of step, so that method's values, which are without spin, aren't of its lowest state. The other methods weren't tried with spin. Of the (5 5 -1) face: A numerical check moves PBEsol's -2 meV by 22 meV, so the values may be off by about as much. In r²SCAN+rVV10, spin lowers the thinner slab by 14 meV for each period of step, so that method's values, which are without spin, aren't of its lowest state. The other methods weren't tried with spin. The thinner slab moves PBEsol's dipole of -0.057 debye by 0.034, so the dipoles are only rough. Of the (7 7 -1) face: A numerical check moves PBEsol's 1 meV by 23 meV, so the values may be off by about as much. In r²SCAN+rVV10, spin lowers the thinner slab by 23 meV for each period of step, so that method's values, which are without spin, aren't of its lowest state. The other methods weren't tried with spin. The thinner slab moves PBEsol's dipole of -0.064 debye by 0.045, so the dipoles are only rough. Of the (210) face: In r²SCAN+rVV10, spin lowers the thinner slab by 5 meV for each period of step, so that method's values, which are without spin, aren't of its lowest state. The other methods weren't tried with spin. The thinner slab moves PBEsol's dipole of -0.006 debye by 0.008, so the dipoles are only rough. Of the (320) face: In r²SCAN+rVV10, spin lowers the thinner slab by 19 meV for each period of step, so that method's values, which are without spin, aren't of its lowest state. The other methods weren't tried with spin. The thinner slab moves PBEsol's dipole of 0.019 debye by 0.030, so the dipoles are only rough. Of the (430) face: A numerical check moves PBEsol's 289 meV by 34 meV, so the values may be off by about as much. In r²SCAN+rVV10, spin lowers the thinner slab by 49 meV for each period of step, so that method's values, which are without spin, aren't of its lowest state. The other methods weren't tried with spin. The thinner slab moves PBEsol's dipole of 0.022 debye by 0.044, so the dipoles are only rough. Of the (650) face: A numerical check moves PBEsol's 288 meV by 36 meV, so the values may be off by about as much. In r²SCAN+rVV10, spin lowers the thinner slab by 62 meV for each period of step, so that method's values, which are without spin, aren't of its lowest state. The other methods weren't tried with spin. The thinner slab moves PBEsol's dipole of 0.018 debye by 0.081, so the dipoles are only rough. Of the (5 3 -1) face: In r²SCAN+rVV10, spin lowers the thinner slab by 11 meV for each period of step, so that method's values, which are without spin, aren't of its lowest state. The other methods weren't tried with spin. The thinner slab moves PBEsol's dipole of -0.021 debye by 0.011, so the dipoles are only rough. Of the (7 5 -1) face: In r²SCAN+rVV10, spin lowers the thinner slab by 12 meV for each period of step, so that method's values, which are without spin, aren't of its lowest state. The other methods weren't tried with spin. The thinner slab moves PBEsol's dipole of -0.019 debye by 0.024, so the dipoles are only rough. Of the (11 9 -1) face: In r²SCAN+rVV10, spin lowers the thinner slab by 40 meV for each period of step, so that method's values, which are without spin, aren't of its lowest state. The other methods weren't tried with spin. The thinner slab moves PBEsol's dipole of -0.009 debye by 0.064, so the dipoles are only rough. Of the (13 11 -1) face: A numerical check moves PBEsol's 288 meV by 47 meV, so the values may be off by about as much. In r²SCAN+rVV10, spin lowers the thinner slab by 57 meV for each period of step, so that method's values, which are without spin, aren't of its lowest state. The other methods weren't tried with spin. The thinner slab moves PBEsol's dipole of -0.002 debye by 0.076, so the dipoles are only rough. The steps around some island would cost no energy in RPBE, so no shape is given there. The lowest step's energy is under 20 meV/Å, so a numerical error of a few meV/Å would change the ratios and the shape greatly.", "r²SCAN+rVV10": 77.9, "PBEsol": 76.4, "RPBE": 61.6, "LDA": 80.2}, {"member": "the step along [1-10]", "note": "Of the (3 3 -1) face: A numerical check moves PBEsol's 6 meV by 9 meV, so the values may be off by about as much. In r²SCAN+rVV10, spin lowers the thinner slab by 8 meV for each period of step, so that method's values, which are without spin, aren't of its lowest state. The other methods weren't tried with spin. Of the (5 5 -1) face: A numerical check moves PBEsol's -2 meV by 22 meV, so the values may be off by about as much. In r²SCAN+rVV10, spin lowers the thinner slab by 14 meV for each period of step, so that method's values, which are without spin, aren't of its lowest state. The other methods weren't tried with spin. The thinner slab moves PBEsol's dipole of -0.057 debye by 0.034, so the dipoles are only rough. Of the (7 7 -1) face: A numerical check moves PBEsol's 1 meV by 23 meV, so the values may be off by about as much. In r²SCAN+rVV10, spin lowers the thinner slab by 23 meV for each period of step, so that method's values, which are without spin, aren't of its lowest state. The other methods weren't tried with spin. The thinner slab moves PBEsol's dipole of -0.064 debye by 0.045, so the dipoles are only rough. Of the (210) face: In r²SCAN+rVV10, spin lowers the thinner slab by 5 meV for each period of step, so that method's values, which are without spin, aren't of its lowest state. The other methods weren't tried with spin. The thinner slab moves PBEsol's dipole of -0.006 debye by 0.008, so the dipoles are only rough. Of the (320) face: In r²SCAN+rVV10, spin lowers the thinner slab by 19 meV for each period of step, so that method's values, which are without spin, aren't of its lowest state. The other methods weren't tried with spin. The thinner slab moves PBEsol's dipole of 0.019 debye by 0.030, so the dipoles are only rough. Of the (430) face: A numerical check moves PBEsol's 289 meV by 34 meV, so the values may be off by about as much. In r²SCAN+rVV10, spin lowers the thinner slab by 49 meV for each period of step, so that method's values, which are without spin, aren't of its lowest state. The other methods weren't tried with spin. The thinner slab moves PBEsol's dipole of 0.022 debye by 0.044, so the dipoles are only rough. Of the (650) face: A numerical check moves PBEsol's 288 meV by 36 meV, so the values may be off by about as much. In r²SCAN+rVV10, spin lowers the thinner slab by 62 meV for each period of step, so that method's values, which are without spin, aren't of its lowest state. The other methods weren't tried with spin. The thinner slab moves PBEsol's dipole of 0.018 debye by 0.081, so the dipoles are only rough. Of the (5 3 -1) face: In r²SCAN+rVV10, spin lowers the thinner slab by 11 meV for each period of step, so that method's values, which are without spin, aren't of its lowest state. The other methods weren't tried with spin. The thinner slab moves PBEsol's dipole of -0.021 debye by 0.011, so the dipoles are only rough. Of the (7 5 -1) face: In r²SCAN+rVV10, spin lowers the thinner slab by 12 meV for each period of step, so that method's values, which are without spin, aren't of its lowest state. The other methods weren't tried with spin. The thinner slab moves PBEsol's dipole of -0.019 debye by 0.024, so the dipoles are only rough. Of the (11 9 -1) face: In r²SCAN+rVV10, spin lowers the thinner slab by 40 meV for each period of step, so that method's values, which are without spin, aren't of its lowest state. The other methods weren't tried with spin. The thinner slab moves PBEsol's dipole of -0.009 debye by 0.064, so the dipoles are only rough. Of the (13 11 -1) face: A numerical check moves PBEsol's 288 meV by 47 meV, so the values may be off by about as much. In r²SCAN+rVV10, spin lowers the thinner slab by 57 meV for each period of step, so that method's values, which are without spin, aren't of its lowest state. The other methods weren't tried with spin. The thinner slab moves PBEsol's dipole of -0.002 debye by 0.076, so the dipoles are only rough. The steps around some island would cost no energy in RPBE, so no shape is given there. The lowest step's energy is under 20 meV/Å, so a numerical error of a few meV/Å would change the ratios and the shape greatly.", "PBEsol": 0.6, "RPBE": -1.8, "LDA": 0.3}, {"member": "the step along [1-12]", "note": "Of the (3 3 -1) face: A numerical check moves PBEsol's 6 meV by 9 meV, so the values may be off by about as much. In r²SCAN+rVV10, spin lowers the thinner slab by 8 meV for each period of step, so that method's values, which are without spin, aren't of its lowest state. The other methods weren't tried with spin. Of the (5 5 -1) face: A numerical check moves PBEsol's -2 meV by 22 meV, so the values may be off by about as much. In r²SCAN+rVV10, spin lowers the thinner slab by 14 meV for each period of step, so that method's values, which are without spin, aren't of its lowest state. The other methods weren't tried with spin. The thinner slab moves PBEsol's dipole of -0.057 debye by 0.034, so the dipoles are only rough. Of the (7 7 -1) face: A numerical check moves PBEsol's 1 meV by 23 meV, so the values may be off by about as much. In r²SCAN+rVV10, spin lowers the thinner slab by 23 meV for each period of step, so that method's values, which are without spin, aren't of its lowest state. The other methods weren't tried with spin. The thinner slab moves PBEsol's dipole of -0.064 debye by 0.045, so the dipoles are only rough. Of the (210) face: In r²SCAN+rVV10, spin lowers the thinner slab by 5 meV for each period of step, so that method's values, which are without spin, aren't of its lowest state. The other methods weren't tried with spin. The thinner slab moves PBEsol's dipole of -0.006 debye by 0.008, so the dipoles are only rough. Of the (320) face: In r²SCAN+rVV10, spin lowers the thinner slab by 19 meV for each period of step, so that method's values, which are without spin, aren't of its lowest state. The other methods weren't tried with spin. The thinner slab moves PBEsol's dipole of 0.019 debye by 0.030, so the dipoles are only rough. Of the (430) face: A numerical check moves PBEsol's 289 meV by 34 meV, so the values may be off by about as much. In r²SCAN+rVV10, spin lowers the thinner slab by 49 meV for each period of step, so that method's values, which are without spin, aren't of its lowest state. The other methods weren't tried with spin. The thinner slab moves PBEsol's dipole of 0.022 debye by 0.044, so the dipoles are only rough. Of the (650) face: A numerical check moves PBEsol's 288 meV by 36 meV, so the values may be off by about as much. In r²SCAN+rVV10, spin lowers the thinner slab by 62 meV for each period of step, so that method's values, which are without spin, aren't of its lowest state. The other methods weren't tried with spin. The thinner slab moves PBEsol's dipole of 0.018 debye by 0.081, so the dipoles are only rough. Of the (5 3 -1) face: In r²SCAN+rVV10, spin lowers the thinner slab by 11 meV for each period of step, so that method's values, which are without spin, aren't of its lowest state. The other methods weren't tried with spin. The thinner slab moves PBEsol's dipole of -0.021 debye by 0.011, so the dipoles are only rough. Of the (7 5 -1) face: In r²SCAN+rVV10, spin lowers the thinner slab by 12 meV for each period of step, so that method's values, which are without spin, aren't of its lowest state. The other methods weren't tried with spin. The thinner slab moves PBEsol's dipole of -0.019 debye by 0.024, so the dipoles are only rough. Of the (11 9 -1) face: In r²SCAN+rVV10, spin lowers the thinner slab by 40 meV for each period of step, so that method's values, which are without spin, aren't of its lowest state. The other methods weren't tried with spin. The thinner slab moves PBEsol's dipole of -0.009 debye by 0.064, so the dipoles are only rough. Of the (13 11 -1) face: A numerical check moves PBEsol's 288 meV by 47 meV, so the values may be off by about as much. In r²SCAN+rVV10, spin lowers the thinner slab by 57 meV for each period of step, so that method's values, which are without spin, aren't of its lowest state. The other methods weren't tried with spin. The thinner slab moves PBEsol's dipole of -0.002 debye by 0.076, so the dipoles are only rough. The steps around some island would cost no energy in RPBE, so no shape is given there. The lowest step's energy is under 20 meV/Å, so a numerical error of a few meV/Å would change the ratios and the shape greatly.", "r²SCAN+rVV10": 63.5, "PBEsol": 62.2, "RPBE": 49.1, "LDA": 65.1}]}]}